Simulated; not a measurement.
{"formula": "AuIn2", "space_group": "Fm-3m", "property": "lattice thermal conductivity", "of": {"temperature_K": 600}, "method": {"name": "the phonons' Boltzmann equation with three-phonon, four-phonon and isotope scattering but none by electrons, and wave-like tunnelling between branches, on forces from r²SCAN", "program": "The DFT code, phono3py 4.13 and FourPhonon 1.3, with our own scripts for the force constants", "known_error": "In our tests near 300 K, some in PBEsol, crystals that were too anharmonic for this method or had imaginary modes came out at 0.3 to 4 times the measured value."}, "notes": ["In r²SCAN the crystal has no gap, or one of under 0.1 eV. Heat that electrons carry, which is most of a good metal's, is left out, and so is their scattering of phonons. In our test, InAs, InSb and black phosphorus, whose calculated gaps are under 0.1 eV, came within 13% of their measured conductivities. Cu, TiC and θ-TaN came within 15% of the lattice's part in published calculations that have that scattering, but W was 4 times as high. Al was about 2 to 3.5 times as high as published even without it.", "The supercells' electrons are smeared by 0.2 eV, which weakens any anomaly that comes from the Fermi surface.", "Wavevectors q are in the reciprocal axes of the conventional cell.", "The values leave out spin–orbit coupling."], "caution": "Some of these results are doubtful; see the notes after them.", "structure": {"cell": {"a": 6.571}, "sites": [["Au", "4a", 0, 0, 0], ["In", "8c", 0.25, 0.25, 0.25]], "relaxed_in": "r²SCAN", "starting_structure": "a measured one from the Crystallography Open Database"}, "values": {"conductivity_W_per_m_K": null}, "ground_state": {"method": "r²SCAN", "program": "dft", "energy_above_hull_meV_per_atom": 0, "magnetic_order": "none"}, "notes_on_the_results": {"notes": ["The conductivity isn't settled at 600 K, since in displacements as large as thermal motion's the cubic forces are 38.1% of the harmonic ones, and we trust this perturbation theory only up to 30%. The fitted force constants give no imaginary phonon.", "The solution itself came to 1.25 W/(m K), as a mean over directions. That and the figures below may be far off, and count as no values. In our tests, crystals that were too anharmonic mostly came out at 0.4 to 0.9 times their measured conductivities, but CuI at 4 times. The force constants were fitted to the forces in 70 randomly displaced supercells, without the long-range forces of Born charges, which need a gap.", "The heat capacity is 1.74 MJ/(m³ K). In displacements as large as classical thermal motion's, the cubic forces are 38% of the harmonic ones. The strongest bonds set that figure, which says little of a loosely held atom. Over all the modes, most of which carry little heat, the phonons' widths are on average 6.9% of their frequencies. Four-phonon collisions make 23% of the scattering of those that carry the heat.", "Half of the heat is carried by phonons below 33 cm⁻¹, and nine tenths below 99, in a spectrum that reaches 149. Half is carried by free paths of over 9.7 nm, in modes that hold 1.6% of the heat capacity. Half is carried by phonons that are faster than 1.4 km/s, and half by those that live longer than 5.8 ps. These medians follow whichever modes still carry the heat, so more scattering can raise them.", "By frequency, in steps of 20 cm⁻¹ from zero, the shares of the heat are 31, 27, 20, 6, 6 and 6%, with 4% above 120. By branch, counted from the lowest at each wavevector, the first 6 carry 24, 26, 33, 3, 3 and 6%, and the other 3 together 3%.", "These are the 8 modes with the largest shares of the heat on this mesh of 4,913 wavevectors, each with its number of equivalent wavevectors, its frequency, speed and lifetime, and their joint share: branch 3 at q = (1/17, 1/17, 1/17), ×8, 17 cm⁻¹, 3.2 km/s, 48 ps, 7.3%; branch 3 at q = (2/17, 0, 0), ×6, 19 cm⁻¹, 3.1 km/s, 47 ps, 4.8%; branch 3 at q = (3/17, 1/17, 1/17), ×24, 31 cm⁻¹, 3.0 km/s, 11 ps, 3.0%; branch 3 at q = (2/17, 2/17, 0), ×12, 27 cm⁻¹, 3.0 km/s, 16 ps, 2.4%; branch 2 at q = (1/17, 1/17, 1/17), ×8, 7 cm⁻¹, 1.4 km/s, 77 ps, 2.2%; branch 1 at q = (1/17, 1/17, 1/17), ×8, 7 cm⁻¹, 1.4 km/s, 77 ps, 2.2%; branch 1 at q = (3/17, 1/17, 1/17), ×24, 14 cm⁻¹, 1.4 km/s, 32 ps, 2.1%; branch 2 at q = (3/17, 1/17, 1/17), ×24, 14 cm⁻¹, 1.4 km/s, 29 ps, 1.8%. The modes nearest Γ also stand for the longer waves that the mesh misses, so their shares, and those of the lowest frequencies, depend on the mesh. The four-phonon rates are sampled at random, so the lifetime and share of a mode that is scattered mostly that way can be far off.", "It would be 30% higher without four-phonon scattering, the same with one isotope of each element, and 1% lower by relaxation times, which treat every collision as resisting the flow. Tunnelling between modes gives 8% of it, or 0.10 W/(m K), which is left out of the shares of the heat above. Tunnelling isn't calculated again for any figure in grains, with one isotope or without four-phonon scattering. Our own correction for the longest sound waves, which phono3py's mesh samples poorly, gives 9% of the conductivity. In grains of 100 nm, whose walls scatter every phonon, it is 1.01 W/(m K), or 81% as much.", "At 600 K its phonons are strongly damped. Heat then also shifts their frequencies, which is left out, and can change the value by a third or more.", "A separate calculation of its harmonic spectrum, by frozen waves, found no imaginary mode at its own wavevectors."]}, "run_times": {"this_property": ["Drawing of randomly displaced supercells: 1 s on 4 vCPUs (Intel Xeon).", "r²SCAN single point, 68 runs: from 10 s (24 atoms, 3×3×3 k-mesh) to 1.7 min (30 atoms, 80 k-points) on 16 vCPUs, summing to 38 min.", "r²SCAN single point, 6 runs (18 atoms, 36 k-points): 33 to 59 s each on 4 vCPUs, summing to 5.2 min.", "phono3py and FourPhonon, phonon Boltzmann transport with three-phonon scattering and randomly sampled four-phonon processes, after a fit of force constants to given forces (3 atoms, 4,913 three-phonon q-points): 95 s on 16 vCPUs (Intel Xeon).", "Together these used 11 vCPU-hours."]}}